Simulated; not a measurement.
{"formula": "RbOH·H2O", "space_group": "P2_1/c", "property": "refractive index and optical absorption", "method": {"name": "r²SCAN by independent particles, moved to HSE06's gap, without excitons, local fields, phonons or spin–orbit coupling", "program": "dft", "known_error": "In our tests on 54 crystals with direct gaps over 1.2 eV, it missed the refractive index measured below the gap by 3% on average, while Abbe numbers were about a quarter too high, and absorption near the edge was often only half the measured."}, "notes": ["The onsets share the error of HSE06's gap. In our tests on 19 crystals other than halides to which it gave over 6 eV, HSE06 missed the measured gap, mostly an edge of absorption, by 0.65 eV on average, and was usually too narrow.", "The remaining notes are on the crystal's structure and ground state.", "The gap in r²SCAN is typically 20 to 30% too narrow, by our tests."], "values": {"refractive_index_at_long_wavelengths": 1.51, "electronic_permittivity": 2.29, "refractive_index_at_589_nm": 1.52, "refractive_index_at_589_nm_by_polarisation": {"along b": 1.51, "perpendicular to the bc plane": 1.51, "along c": 1.54}, "birefringence_at_long_wavelengths": 0.03, "birefringence_at_589_nm": 0.032, "abbe_number": 70, "onset_of_direct_absorption_at_1_per_μm_eV": 6.42, "onset_above_band_gap_eV": 0.37, "onset_of_direct_absorption_at_10_per_μm_eV": 7.55, "direct_absorption_at_589_nm_per_μm": 0, "efficiency_of_an_ideal_solar_cell_0.5_μm_thick_by_direct_absorption_percent": 0.0}, "structure": {"cell": {"a": 5.976, "b": 5.989, "c": 8.203, "beta": 110.08}, "sites": [["Rb", "4e", 0.1966, 0.2504, 0.4242], ["O", "4e", 0.1746, 0.7506, 0.4184], ["O", "4e", 0.4369, 0.6387, 0.2342], ["H", "4e", 0.2817, 0.7071, 0.3512], ["H", "4e", 0.2818, 0.7065, 0.0394], ["H", "4e", 0.485, 0.0164, 0.7462]], "relaxed_in": "r²SCAN", "starting_structure": "a guess, made by putting other elements into another crystal's structure, and relaxing or resizing it with learned potentials"}, "ground_state": {"method": "r²SCAN", "program": "dft", "energy_above_hull_meV_per_atom": 0, "magnetic_order": "none"}, "notes_on_the_results": {"notes": ["Every transition is moved up by 1.11 eV, which makes the least direct gap 6.08 eV, as in HSE06. The band gap in HSE06 is 6.05 eV, and without phonons nothing is absorbed between the two.", "The transition across r²SCAN's least direct gap, at Γ, is weak: its Kane energy 2|p|²/m is 0.04 eV, as a mean over polarisations. The first transition at that point whose mean Kane energy is 1 eV or more lies 0.30 eV higher.", "Direct absorption that is under 1 per μm, but can still matter in a thick piece, begins at the least direct gap of 6.08 eV.", "Some polarisation reaches 1 per μm at 6.38 eV, and at 7.19 eV all of them do, a spread of 0.81 eV. The first polarisation lies along c and the last along b, 90° apart.", "Up to 13 eV, the mean ε₂, smoothed by 0.1 eV, has peaks of 1.6 at 9.1 eV and 1.5 at 12.0 eV."]}, "run_times": {"this_property": ["HSE06 single point with band energies (24 atoms, 24 k-points, bands at 4 k-points): 16 s on 16 vCPUs (Intel Xeon).", "r²SCAN single point with independent-particle optics (24 atoms, 72 k-points, 36-point k-mesh for the optics, 112 bands, k·p interpolation between the k-points): 54 s on 4 vCPUs (Intel Xeon).", "r²SCAN single point with independent-particle optics (24 atoms, 72 k-points, 1 k-point for the optics, 42 empty bands): 26 s on 4 vCPUs (Intel Xeon).", "Together these used 9.6 vCPU-minutes."]}}